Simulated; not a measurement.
{"formula": "MoTe2", "space_group": "R3m", "property": "relaxed structure and formation energy", "method": {"name": "r²SCAN+rVV10", "program": "dft", "known_error": "On layered crystals in our tests, it missed measured formation enthalpies by 0.08 eV per atom and volumes by 1.9% on average. Its competing phases and elements may have used one too. Put on one zero, their energies agreed within 0.13 meV per atom in nine of ten, but about one magnetic run in fifty ended in another state."}, "notes": ["A learned potential took the relaxation's first steps, and DFT finished it. No distortion of lower symmetry was looked for, except any that an order of spins or orbitals brings, so the crystal may be unstable against one.", "The values with spin–orbit coupling rest on a further run, with no atom moved. All the others leave it out.", "The hull is built from a list of measured and predicted phases of these elements, in the same method. Most of those were relaxed by a learned potential and then loosely by DFT, which in a few left the potential's cell as it was.", "In our tests the cohesive energies of 22 transition metals missed by 0.4 eV per atom on average, and a compound carries its elements' errors in proportion.", "A label such as Te1 counts that element's sites, in the structure's order.", "The formation energy is relative to bcc Mo and trigonal Te.", "Without spin–orbit coupling, a narrow gap in r²SCAN+rVV10 of a compound of Sb, Te, Hg or Tl can be too wide as well as too narrow."], "structure": {"cell": {"a": 3.546, "c": 21.336}, "sites": [["Mo", "3a", 0, 0, 0], ["Te", "3a", 0, 0, 0.2494], ["Te", "3a", 0, 0, 0.4174]], "relaxed_in": "r²SCAN+rVV10", "before_relaxation": {"source": "a calculated one from the Alexandria database", "space_group": "R3m", "cell": {"a": 3.557, "c": 22.757}, "sites": [["Mo", "3a", 0, 0, 0], ["Te", "3a", 0, 0, 0.2538], ["Te", "3a", 0, 0, 0.4129]]}}, "values": {"formation_energy_eV_per_atom": -0.302, "energy_above_hull_meV_per_atom": 0, "cohesive_energy_eV_per_atom": 3.97, "band_gap_eV": 0.91, "gap_is_direct": false, "least_direct_gap_eV": 1.15, "density_g_per_cm3": 7.53, "volume_Å3_per_atom": 25.82, "magnetic_order": "none", "formation_energy_with_spin_orbit_eV_per_atom": -0.294, "band_gap_with_spin_orbit_eV": 0.89, "least_direct_gap_with_spin_orbit_eV": 1.01, "dimensions_of_bonding": 2, "is_polar": true, "nearest_neighbours_Å": {"Mo–Te": 2.72}, "neighbours": {"Mo": "6 Te at 2.72 Å [MoTe₆ trigonal prism]", "Te1": "3 Mo at 2.72 Å", "Te2": "3 Mo at 2.72 Å"}, "shortest_distances_of_other_pairs_Å": {"Mo–Mo": 3.55}, "lowest_mixture_of_other_formulas": [{"formula": "MoTe3", "space_group": "P2_1/c", "share_of_atoms": 0.533, "formation_energy_eV_per_atom": -0.172, "structure_is_by_analogy": true}, {"formula": "Mo3Te4", "space_group": "R-3", "share_of_atoms": 0.467, "formation_energy_eV_per_atom": -0.291, "structure_is_from": "the Materials Project"}], "energy_above_that_mixture_meV_per_atom": -75}, "measured": ["Measured on MoTe2 (2H): band gap 1.0 eV (bulk, approximate value).", "Measured on MoTe2 (2H hexagonal, P63/mmc): band gap 0.83 eV.", "Measured on MoTe2 (2H): band gap 1.0 eV (approximate value).", "Measured on MoTe2 (P63/mmc): cohesive energy 4.05 eV per atom (heats of formation).", "Measured on MoTe2 (P63/mmc): density 7.7 g/cm³.", "Measured on MoTe2 (P63/mmc): density 7780 kg/m³, or 7.78 g/cm³.", "Measured on MoTe2 (P21/m): formation enthalpy -84 kJ/mol (powder, 298.15 K, quoted from O'Hare and Hope).", "Measured on MoTe2 (P21/m): formation enthalpy -84 kJ/mol, or -0.2902 eV/atom (powder, 298.15 K, quoted from O'Hare and Hope).", "Measured on MoTe2 (P63/mmc): smallest direct gap 1.06 eV (roughly, as the A exciton's energy, at an unstated temperature, by spectroscopic ellipsometry, on exfoliated multilayer flakes).", "Measured on Te2Mo (P63/mmc): smallest direct gap 1.03 eV (room-temperature photoluminescence).", "Measured on Te2Mo (P63/mmc): volume 24.96 Å³/atom (diffraction)."], "notes_on_the_results": {"notes": ["Through its 6 Te, Mo shares edges with 6 Mo.", "The strongest bonds, judged by their lengths, form layers, and the shortest contact between those is Te–Te at 4.08 Å.", "Another structure of this formula, a measured one (COD 9009147) in space group P6_3/mmc, lies 4 meV per atom below the crystal, which counts as a tie, and has nearly the same volume.", "No moments survive from a start with parallel spins.", "The band gap is indirect, from the zone-boundary point k = (0, 0, 1.5) to a point near k = (0.2, 0.2, 0). The least direct gap lies at a point near k = (0.34, 0.33, 0.5). Here k is in the reciprocal axes of the conventional cell."]}, "run_times": {"relaxation_and_ground_state": ["The learned potential PET-MAD, first guess at the structure, which DFT may not use (3 atoms): 15 s on 4 vCPUs (AMD EPYC).", "r²SCAN+rVV10 single point, 2 runs (3 atoms): 5 s (196 k-points) and 8 s (121 k-points, spin-polarised) on 4 vCPUs (AMD EPYC).", "r²SCAN+rVV10 relaxation, 2 runs (3 atoms): 8 s (121 k-points, 7 steps) and 14 s (578 k-points, 6 steps) on 4 vCPUs (AMD EPYC).", "r²SCAN+rVV10 single point with band energies, 2 runs (3 atoms, 338 k-points): 5 s (bands at 19 k-points) and 8 s (bands at 157 k-points) on 4 vCPUs (AMD EPYC).", "r²SCAN+rVV10+SOC single point with band energies (3 atoms, 196 k-points, bands at 10 k-points): 9 s on 4 vCPUs (AMD EPYC).", "Together these used 4.8 vCPU-minutes."]}}